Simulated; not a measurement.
{"formula": "HgIn2S4", "space_group": "Fd-3m", "property": "relaxed structure and ground state", "method": {"name": "LAK", "program": "VASP 6.6.1", "in_general": "The crystal is relaxed with density functional theory in VASP, a plane-wave PAW code, using LAK, a meta-GGA functional, with spin. DFT starts from a learned potential's guess (PET-MAD or PET-OMat) where that lies near the starting structure, and from the starting structure too where the guess goes far. A few collinear magnetic orders are tried wherever a moment survives, and the relaxation keeps the starting symmetry unless such an order lowers it. All this is at 0 K, for perfectly ordered crystals, without zero-point energy, spin–orbit coupling, a Hubbard U or long-range dispersion forces. VASP gives the energies, forces and stresses, and our own optimiser moves the atoms and the cell, with the stress corrected for the finite cutoff."}, "structure": {"origin_choice": 2, "cell": {"a": 11.078}, "sites": [["Hg", "8a", 0.125, 0.125, 0.125], ["In", "16d", 0.5, 0.5, 0.5], ["S", "32e", 0.2608, 0.2608, 0.2608]], "relaxed_in": "LAK", "starting_structure": "a measured one from the Crystallography Open Database", "before_relaxation": {"space_group": "Fd-3m", "origin_choice": 2, "cell": {"a": 10.812}, "sites": [["Hg", "8a", 0.125, 0.125, 0.125], ["In", "16d", 0.5, 0.5, 0.5], ["S", "32e", 0.263, 0.263, 0.263]]}}, "values": {"volume_Å3_per_atom": 24.27, "density_g_per_cm3": 5.46, "formation_energy_eV_per_atom": -0.649, "band_gap_eV": 1.15, "least_direct_gap_eV": 1.37, "magnetic_order": "none"}, "measured": ["Measured at an unlisted temperature: a = 10.812 Å (Hahn and Klingler, Zeitschrift für anorganische und allgemeine Chemie, 1950; COD 9012324). The relaxed volume is 7.6% larger. In the measured cell, the relaxed fractional coordinates put every atom within 0.05 Å of its measured place."], "notes_on_the_results": {"notes": ["Relaxed HgIn₂S₄: space group Fd-3m, 14 atoms in the primitive cell, 24.27 Å³ per atom, 5.46 g/cm³", "Neighbours: Hg has 4 S at 2.61 Å [HgS₄ tetrahedron]. In has 6 S at 2.66 Å [InS₆ octahedron, angles 85 to 95°]. S has 1 Hg at 2.61 Å and 3 In at 2.66 Å. The shortest In–In distance is 3.92 Å.", "Formation energy: −0.649 eV per atom, from fcc Hg (space group Fm-3m, not its usual form), tetragonal In (space group I4/mmm) and orthorhombic S₈ (space group Fddd).", "Magnetism: no moments survive from a start with parallel spins.", "Band gap (LAK): 1.15 eV, indirect, from a point near k = (0.59, 0.59, 0) to Γ. The least direct gap is 1.37 eV, at Γ. Here k is in the reciprocal axes of the conventional cell."]}, "run_times": {"this_calculation": ["VASP, LAK single point, 2 runs (14 atoms): 4.0 min (16 k-points, spin-polarised, light settings) and 4.8 min (4×4×4 k-mesh) on 4 vCPUs (AMD EPYC).", "The learned potential PET-OMat, finite-difference Hessian to precondition DFT's relaxation (14 atoms): 8 s on 4 vCPUs (AMD EPYC).", "VASP, LAK relaxation (14 atoms, 16 k-points, 3 steps): 7.3 min on 4 vCPUs (AMD EPYC).", "VASP, LAK single point with band energies (14 atoms, 3×3×3 k-mesh, bands at 41 k-points): 15 min on 4 vCPUs (AMD EPYC).", "Together these used 2.1 vCPU-hours."]}}